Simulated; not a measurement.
{"series": "Interstitial H, in a stack of monoclinic HfO₂(001) between TaN(001) electrodes, by its depth", "what_changes": "its depth", "about": "These values are gathered from the members' own records, and the series may have further members that aren't given here. A pair of members is compared in the methods that have both. The methods disagree on it if two put it in opposite orders, each by more than any stated margin, and it's otherwise too close to tell if one is within that margin. Signs are counted likewise. A percentage is null where the mean size is within the margin. Agreement between methods doesn't show that they're right.", "quantities": [{"quantity": "the formation energy at the electrode's Fermi level, with atoms from their elements, in eV"}, {"quantity": "the shift of the electron barrier at the nearer interface, in eV", "methods_and_checks": ["Plane-wave PAW DFT, with waves that fade out about a cutoff of 510 eV and end at 561, a shifted 2×2×1 k-mesh and 0.2 eV of Gaussian smearing, extrapolated to none. The meta-GGA r²SCAN relaxed all the atoms, and so did the screened hybrid HSE06 for a defect that was put over 3.5 Å into the oxide. The other values, with the meta-GGA LAK's and the GGA PBEsol's, are single points on r²SCAN's structures. Each functional's last run had a search for lower electronic states, and a free spin unless a note says otherwise. A hybrid gives the oxide the widest gap of these, and is the least suited to the metal. Against 10 measured barriers for electrons, in stacks with stoichiometric interfaces, HSE06 was 1.34 eV off on average (42% of their size), mostly too low. That failed our check, as it did no better between like cases than predicting no change. Against 8 measured barriers for electrons, in stacks with oxidised interfaces, HSE06 was 0.80 eV off on average (25% of their size), mostly too low. That failed our check, as it did no better between like cases than predicting no change. A defect's shift of the barrier had the measured sign in 9 of 9 cases in HSE06, as a median over sites, though 7 of those medians were under 0.1 eV. No formation energy or size of a shift was checked. The cell is neutral, so any charge on the defect comes from the electrodes, whose Fermi level sets it. Every value is for this cell's 7.5 × 10¹³ defects per cm², with no correction to a lone defect. Inside the oxide that density favours smaller charges, lowers a positive defect's levels and raises a negative one's. No value has vibrations or temperature. The electrode has drawn O outwards, so that the oxide's outer layers are rebuilt and have O vacancies of their own. "], "members": [{"member": "3.3 Å inside the electrode from interface 1", "note": "In r²SCAN the bonding also changed over 5 Å from the defect (Ta24–N46), which is particular to this model, and the bands' shifts include that dipole. The clean oxide has filled states of its own in its gap, 0.5 eV under the Fermi level in r²SCAN.", "r²SCAN": 0.0, "PBEsol": 0.0}, {"member": "1.8 Å from the electrode's outer plane at interface 1", "note": "The clean oxide has filled states of its own in its gap, 0.5 eV under the Fermi level in r²SCAN.", "r²SCAN": 0.03, "PBEsol": 0.0}], "agreement": {"margin": 0.02, "all methods": {"on_each_member's_sign": {"agree": 0, "disagree": 0, "too_close_to_tell": 2}, "on_each_pair's_order": {"agree": 0, "disagree": 0, "too_close_to_tell": 1}}}}]}